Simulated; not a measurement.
{"formula": "C14H10S5", "space_group": "P-1", "property": "spin–orbit splittings at the band edges", "method": {"name": "r²SCAN with spin–orbit coupling", "program": "dft", "known_error": "In our tests on 11 semiconductors with no atom heavier than tellurium, r²SCAN's split-off energies were typically 5% under the measured ones (in Carrier and Wei, arXiv:cond-mat/0403409), while its gaps are usually too narrow, and its spin splittings have had only one test against measurement (Sakano et al., arXiv:1205.3005)."}, "notes": ["The bands, and so the gap, were made self-consistent with spin–orbit coupling, with no atom moved.", "The crystal has an inversion, which with time reversal keeps every level twofold, so no band's spins are split.", "Coordinates of k are in the reciprocal axes of the conventional cell.", "The remaining notes are on the crystal's structure and ground state.", "In a crystal of molecules, the gap in r²SCAN+rVV10 was typically 35 to 45% narrower than by G₀W₀ in our tests."], "values": {"r²SCAN_gap_without_the_coupling_eV": 2.27, "r²SCAN_gap_with_the_coupling_eV": 2.27, "valence_top_at": "zone-boundary point k = (0.5, 0.5, 0)", "conduction_bottom_at": "zone-boundary point k = (0.5, 0, 0)", "valence_spin_splitting_meV": 0, "valence_spin_splitting_coefficient_α_eV_Å": 0, "conduction_spin_splitting_meV": 0, "conduction_spin_splitting_coefficient_α_eV_Å": 0}, "structure": {"cell": {"a": 7.309, "b": 7.712, "c": 12.392, "alpha": 84.11, "beta": 84.32, "gamma": 78.01}, "sites": [["C", "2i", 0.0125, 0.3867, 0.3584], ["C", "2i", 0.015, 0.4926, 0.2574], ["C", "2i", 0.064, 0.9645, 0.2376], ["C", "2i", 0.0674, 0.0676, 0.1388], ["C", "2i", 0.0993, 0.8387, 0.9011], ["C", "2i", 0.1058, 0.0459, 0.7034], ["C", "2i", 0.1606, 0.4326, 0.7745], ["C", "2i", 0.1651, 0.6204, 0.596], ["C", "2i", 0.2147, 0.3246, 0.8772], ["C", "2i", 0.2238, 0.7234, 0.495], ["C", "2i", 0.2701, 0.8558, 0.8449], ["C", "2i", 0.2734, 0.9596, 0.7458], ["C", "2i", 0.3644, 0.2103, 0.3011], ["C", "2i", 0.3668, 0.3103, 0.2055], ["H", "2i", 0.0991, 0.755, 0.9769], ["H", "2i", 0.11, 0.1246, 0.6259], ["H", "2i", 0.1437, 0.8604, 0.4924], ["H", "2i", 0.139, 0.2156, 0.8944], ["H", "2i", 0.1942, 0.8925, 0.2689], ["H", "2i", 0.2004, 0.0761, 0.0933], ["H", "2i", 0.1839, 0.4072, 0.9463], ["H", "2i", 0.202, 0.6649, 0.4217], ["H", "2i", 0.3644, 0.2668, 0.8725], ["H", "2i", 0.3723, 0.7287, 0.4919], ["S", "2i", 0.2178, 0.2748, 0.4175], ["S", "2i", 0.2242, 0.5224, 0.1815], ["S", "2i", 0.3273, 0.4889, 0.6767], ["S", "2i", 0.478, 0.756, 0.9068], ["S", "2i", 0.4864, -0.0024, 0.6769]], "relaxed_in": "r²SCAN+rVV10", "starting_structure": "a measured one from the Crystallography Open Database"}, "ground_state": {"method": "r²SCAN+rVV10", "program": "dft", "energy_above_hull_meV_per_atom": 188, "magnetic_order": "none"}, "notes_on_the_results": {"notes": ["Without the coupling, neither edge is a threefold level that lies clear of the other bands, so no split-off energy is given."]}, "run_times": {"this_property": ["r²SCAN single point, 2 runs (58 atoms): 14 s (18 k-points) and 29 s (60 k-points) on 16 vCPUs (Intel Xeon).", "r²SCAN single point with band energies, 3 runs (58 atoms, 18 k-points): from 18 s (bands at 15 k-points) to 31 s (bands at 45 k-points) on 16 vCPUs (Intel Xeon), summing to 79 s.", "r²SCAN+SOC single point with band energies (58 atoms, 18 k-points, with a search for the band edges over many further k-points): 33 s on 16 vCPUs (Intel Xeon).", "Together these used 41 vCPU-minutes."]}}